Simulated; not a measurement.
{"formula": "SnGe2As4", "space_group": "P-42m", "property": "band gap under pressure", "method": {"name": "r²SCAN+rVV10, from cells of slightly less and more volume with the shape and atoms relaxed, at 0 K", "program": "dft", "known_error": "In our tests of r²SCAN on nine mostly stiff crystals without moments, the gap's dE/d ln V was on average 1.0 eV from the measured one and its dE/dP 7 meV per GPa, though a soft crystal's error per GPa can be many times that."}, "notes": ["The slopes leave out spin–orbit coupling, which can change them."], "caution": "The crystal's structure or ground state is in some doubt; see the notes after the results.", "structure": {"cell": {"a": 5.508, "c": 5.667}, "sites": [["Sn", "1a", 0, 0, 0], ["Ge", "2f", 0.5, 0, 0.5], ["As", "4n", 0.2896, 0.2896, 0.2353]], "relaxed_in": "r²SCAN+rVV10", "starting_structure": "a calculated one from the Alexandria database"}, "values": {"gap_slope_with_pressure_meV_per_GPa": -51.6, "gap_slope_with_log_volume_eV": 2.73, "least_direct_gap_slope_with_log_volume_eV": 2.73, "hydrostatic_bulk_modulus_GPa": 52.9}, "ground_state": {"method": "r²SCAN+rVV10", "program": "dft", "energy_above_hull_meV_per_atom": 54, "band_gap_eV": 0.24, "band_gap_with_spin_orbit_eV": 0.21, "magnetic_order": "none"}, "notes_on_the_results": {"notes": ["With 1% less and more volume (steps of 0.01 in ln V), and the shape and atoms relaxed, the pressure changes by +0.54 and −0.52 GPa, which is a bulk modulus of 52.9 GPa. Each 1% of volume changes a by 0.29% and c by 0.41%.", "The r²SCAN+rVV10 gap changes by −26 meV when squeezed and by +28 meV when stretched, so dE/d ln V is 2.73 eV and dE/dP is −51.6 meV per GPa.", "The gap stays direct, so the least direct gap has nearly the same slope.", "The remaining notes are on the crystal's structure and ground state.", "In r²SCAN+rVV10, a gap as narrow as this crystal's is often half the real one, or less."]}, "run_times": {"this_property": ["r²SCAN+rVV10 relaxation in a fixed cell, 7 runs (7 atoms, 250 k-points): from 5 s (1 step) to 14 s (3 steps) on 16 vCPUs, summing to 66 s.", "r²SCAN+rVV10 single point with band energies, 3 runs (7 atoms, 128 k-points, bands at 88 k-points): 9 to 61 s each on 4 vCPUs, summing to 80 s.", "Together these used 23 vCPU-minutes."]}}